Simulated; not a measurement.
{"formula": "Sr2PdZn2P3", "space_group": "P6_3/mmc", "property": "plasma frequency and Fermi velocity", "method": {"name": "r²SCAN", "program": "The DFT code and BoltzTraP2 26.3.1", "known_error": "In our tests on 28 metals, its plasma frequencies missed the measured ones by 13% in the median and were mostly too high, most of all in the magnets Fe and FeSn, at 1.7 and 2.6 times the measured."}, "notes": ["BoltzTraP2 interpolated the bands from 400 irreducible k-points. The sums over the Fermi surface are at 300 K, without spin–orbit coupling. The plasma frequency is Drude's, unscreened. All electrons are taken to have one mean free path λ, which isn't calculated. Correlations that make electrons heavier are left out."], "caution": "Some of these results are doubtful; see the notes after them.", "structure": {"cell": {"a": 4.106, "c": 23.131}, "sites": [["Sr", "4e", 0, 0, 0.1533], ["Pd", "2c", "1/3", "2/3", 0.25], ["Zn", "4f", "1/3", "2/3", 0.5396], ["P", "2d", "1/3", "2/3", 0.75], ["P", "4f", "1/3", "2/3", 0.0686]], "relaxed_in": "r²SCAN", "starting_structure": "a calculated one, made by putting other elements into a structure from the Materials Project or the Crystallography Open Database and relaxing it with the learned potential PET-OMat"}, "values": {"plasma_frequency_eV": 2.97, "rms_fermi_velocity_1e5_m_per_s": 7.34, "resistivity_times_mean_free_path_1e-16_ohm_m2": 46.6, "lowest_plasma_frequency_eV": 0.2, "highest_plasma_frequency_eV": 3.64, "resistivity_times_mean_free_path_along_best_axis_1e-16_ohm_m2": 31.1, "resistivity_times_mean_free_path_along_worst_axis_1e-16_ohm_m2": null}, "ground_state": {"method": "r²SCAN", "program": "dft", "energy_above_hull_meV_per_atom": 3, "magnetic_order": "none"}, "notes_on_the_results": {"notes": ["The plasma frequency is 3.64 eV in the ab plane and 0.20 along c, with a root mean square of 2.97. On their own k-mesh, these sums have 0.13 states per eV and atom at the Fermi level.", "The resistivity times λ is 31.1 × 10⁻¹⁶ Ω m² in the ab plane and 12000 along c, with a harmonic mean of 46.6. A product of over 999 isn't given as a value, since it is only rough, and the k-mesh's noise can make it far too low.", "A plasma frequency under 0.2 eV may be mostly the k-mesh's noise."]}, "run_times": {"this_property": ["r²SCAN single point with band energies, 7 runs (16 atoms, 200 k-points): from 11 s (bands at 32 k-points) to 29 s (bands at 320 k-points) on 16 vCPUs (AMD EPYC), summing to 2.5 min.", "BoltzTraP2, band interpolation and Boltzmann transport, 4 runs (16 atoms, 9 bands): from 6 s (60 irreducible k-points) to 9 s (400 irreducible k-points) on 4 vCPUs (AMD EPYC), summing to 29 s.", "Together these used 41 vCPU-minutes."]}}